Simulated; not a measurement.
{"formula": "BaMnO3", "space_group": "P6_3cm", "property": "magnetic ordering temperature, exchange couplings and magnons", "method": {"name": "r²SCAN linear response, with a classical Monte Carlo", "program": "The DFT code and UppASD 6.0.2"}, "notes": ["These values belong to the calculated collinear order, which may well not be the real one, and another order would have others.", "The spins are turned slightly, with all the electrons free to relax, and the energy is mapped on E = −Σ J e·e over pairs of unit vectors, so a positive J favours parallel spins.", "The response leaves out the U with which the crystal was relaxed.", "The model leaves out anisotropy, which can hold a collinear order against a small gain.", "The Curie–Weiss temperature is much rougher than an ordering temperature, and can have the wrong sign where couplings compete.", "A coupling's neighbours are the number of such pairs that an atom of its first site has, on average.", "With the same couplings, quantum spins S would have mean-field and Curie–Weiss temperatures (S + 1)/S times as large as these classical ones.", "An element's sites are numbered as they come in the structure.", "The remaining notes are on the crystal's structure and ground state.", "In our tests on oxides, the gap in r²SCAN with a U missed measured ones by 0.5 eV on average, and was about as often too wide as too narrow.", "r²SCAN+U can choose the wrong magnetic order, or give one to a crystal that really has none."], "values": {"neel_temperature_K": null, "mean_field_temperature_K": 516, "curie_weiss_temperature_K": -482, "model_keeps_the_order": false, "magnon_bandwidth_meV": null, "mean_spins_with_what_they_induce_μB": {"Mn1": 2.84, "Mn2": 2.84}, "chief_couplings": [{"pair": "Mn1–Mn1", "distance_Å": 2.43, "neighbours": 2, "spins": "opposed", "J_meV": -63.9}, {"pair": "Mn1–Mn1", "distance_Å": 4.87, "neighbours": 2, "spins": "parallel", "J_meV": 2.4}, {"pair": "Mn2–Mn2", "distance_Å": 2.43, "neighbours": 2, "spins": "opposed", "J_meV": -63.8}, {"pair": "Mn2–Mn2", "distance_Å": 4.87, "neighbours": 2, "spins": "parallel", "J_meV": 2.4}, {"pair": "Mn1–Mn2", "distance_Å": 5.74, "neighbours": 6, "spins": "half opposed", "J_meV": -0.27}]}, "structure": {"cell": {"a": 9.906, "c": 4.868}, "sites": [["Ba", "6c", 0.3338, 0, 0], ["Mn", "2a", 0, 0, 0.1899], ["Mn", "4b", "1/3", "2/3", 0.2934], ["O", "6c", 0.1477, 0, 0.4378], ["O", "12d", 0.1856, 0.5188, 0.545]], "relaxed_in": "r²SCAN+U (U = 1.7 eV on Mn)", "starting_structure": "a calculated one from the Alexandria database"}, "measured": ["The measured magnetic order is antiferromagnetic, antiparallel along each chain and turned by 120° between chains, at 1.7 K, by neutron diffraction, on a powder (Cussen and Battle, Chemistry of Materials, 2000).", "The measured Néel temperature is 59 K (Cussen and Battle, Chemistry of Materials, 2000).", "A real order can be non-collinear, or repeat over a longer distance than any of the few arrangements that are calculated."], "ground_state": {"method": "r²SCAN+U", "program": "dft", "energy_above_hull_meV_per_atom": 0, "magnetic_order": "antiferromagnetic"}, "notes_on_the_results": {"notes": ["In this calculation it is an insulator.", "All of one atom's couplings add up to: Mn1 +132, Mn2 +133 meV. In such a sum each counts as positive where it favours this order. The model fades them out between 7 and 14 Å, and each sum is of the faded ones, though the chief couplings are given whole. In the model, parallel spins lie 129 meV per spin above this order, with the structure held.", "Cooling periodic samples in UppASD finds nothing that counts as another order, but minimising the model's energy in our own scripts finds a coplanar state, such as a spiral, 0.07 meV per spin below this order. That gain is 0.1% of that state's energy. In that state the Mn1–Mn2 pairs at 5.74 Å that are parallel in this order have a mean cosine of −0.29, and the Mn1–Mn2 pairs at 5.74 Å that are opposed in this order have a mean cosine of −0.29.", "In a classical Monte Carlo (UppASD) a sample that wasn't shaped for the lower state orders at 57 K, against 516 K in mean field. Since that state isn't the collinear order that was calculated, only the mean-field figure, which is nearly the same for both, is given as a value. Its couplings of over a twentieth of the strongest join the spins only into chains. The Monte Carlo's figure then rests on what little holds the order together, and on the shape of the sample that was simulated, so it isn't given as a value. Whether and where the real crystal orders would also depend on quantum fluctuations and on the anisotropy, which is left out.", "The response is on a k-mesh of 54 points, with a smearing of 0.05 eV.", "For Cr, Mn, Fe and Ni, r²SCAN's couplings are usually too strong (judging by Alaei et al., arXiv:2504.15764). Classical spins order too low, which partly hides that in the temperature."]}, "run_times": {"this_property": ["r²SCAN single point (30 atoms, 54 k-points, spin-polarised, light settings): 31 s on 16 vCPUs (Intel Xeon).", "r²SCAN single point with exchange couplings (30 atoms, 54 k-points, spin-polarised): 4.8 min on 16 vCPUs (Intel Xeon).", "UppASD, classical Heisenberg Monte Carlo temperature scan with the model's ground state (6 spins and 516 couplings per cell, supercells of some thousands of spins): 3.5 min on 2 vCPUs (AMD EPYC).", "Together these used 91 vCPU-minutes."]}}